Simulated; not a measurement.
{"formula": "HoCuW2O8", "space_group": "P2/c", "property": "relaxed structure and formation energy", "method": {"name": "r²SCAN", "program": "our DFT code", "known_error": "On compounds of trivalent lanthanides with 4f in the core in our tests, it missed measured volumes by 1.5% and five formation enthalpies by 0.1 eV per atom on average. Its competing phases and elements may have used any of our builds. Put on one zero, their energies agreed within 0.13 meV per atom in nine of ten, but about one magnetic run in fifty ended in another state."}, "notes": ["The values with spin–orbit coupling rest on a further run, with no atom moved. All the others leave it out. In our tests on six compounds, our DFT code and VASP differed by 0.01 eV per atom on average in the coupling's effect on the formation energy.", "The hull is built from a list of measured and predicted phases of these elements, in the same method. Most of those were relaxed by a learned potential and then loosely by DFT, which in a few left the potential's cell as it was.", "A label such as O1 counts that element's sites, in the structure's order.", "Our list of phases has no other structure of this formula, so none was compared.", "Ho is calculated as trivalent, with its 4f electrons held in the core, so their moment and levels are left out. Its PAW file is pslibrary's, regenerated with an added f projector that was set by agreement with VASP.", "Holding 4f in the core leaves false steps in formation energy from one lanthanide to the next. In our tests against measurement, and relative to La₂O₃, the sesquioxides in plain r²SCAN are bound too weakly by 0.4 eV for each Pr, 0.25 for Nd and 0.1 for Sm, and too strongly by up to 0.1 for Tb to Er and 0.2 for Tm. Gd's and Lu's, with 4f in the valence, are 0.15 and 0.2 too weak on that scale. The steps are smaller in alloys. The energy above the hull mostly cancels these steps. r²SCAN binds monovalent Cu in oxides too weakly against divalent Cu and the metal, by about 0.1 eV for each Cu atom in our test against measurement. So it makes Cu₂O unstable against CuO and Cu, though the real one is stable. A frozen 4f shell overstates the lanthanides' contraction. In our r²SCAN tests against measured cells, insulators' volumes were typically 2% too large with Pr or Nd and 1 to 2% too small with Dy to Tm, against 0.5% too large with Y, La or Lu.", "r²SCAN puts Cu's and Ag's filled d levels too high, so such a compound's gap is typically 0.8 to 1.5 eV too narrow, and can close.", "Its values with spin–orbit coupling are our DFT code's without it, plus the changes that VASP finds in r²SCAN, since our DFT code can't add it with our PAW files that hold 4f electrons in the core."], "values": {"formation_energy_eV_per_atom": -2.477, "energy_above_hull_meV_per_atom": 16, "band_gap_eV": 1.1, "gap_is_direct": false, "least_direct_gap_eV": 1.27, "density_g_per_cm3": 8.31, "volume_Å3_per_atom": 12.05, "magnetic_order_without_4f_moments": "none", "formation_energy_with_spin_orbit_eV_per_atom": -2.455, "band_gap_with_spin_orbit_eV": 1.07, "least_direct_gap_with_spin_orbit_eV": 1.22, "dimensions_of_bonding": 3, "is_polar": false, "nearest_neighbours_Å": {"W–O": 1.79, "Cu–O": 2.02, "Ho–O": 2.2}, "neighbours": {"Ho": "6 O (2 at 2.20, 2 at 2.22 and 2 at 2.36 Å) [HoO₆ octahedron, angles 73 to 118°; 2 more O at 2.96 Å]", "Cu": "6 O (2 at 2.02, 2 at 2.14 and 2 at 2.59 Å) [CuO₆ octahedron, uneven bonds, angles 77 to 113°]", "W": "6 O at 1.79 to 2.24 Å [WO₆ octahedron, uneven bonds, angles 72 to 105°]", "O1": "2 W at 1.87 and 2.24 Å and 1 Cu at 2.14 Å", "O2": "1 W at 1.79 Å, 1 Ho at 2.22 Å and 1 Cu at 2.59 Å", "O3": "1 W at 1.80 Å, 1 Cu at 2.02 Å (W–O–Cu 123°) and 1 Ho at 2.36 Å", "O4": "2 W at 1.96 and 2.08 Å and 1 Ho at 2.20 Å"}, "shortest_distances_of_other_pairs_Å": {"W–W": 3.26, "Cu–W": 3.35, "Ho–Cu": 3.45, "Ho–W": 3.6}, "lowest_mixture_of_other_formulas": [{"formula": "Ho2W3O12", "space_group": "C2/c", "share_of_atoms": 0.708, "formation_energy_eV_per_atom": -2.884, "structure_is_from": "the Materials Project"}, {"formula": "WO3", "space_group": "Pbcn", "share_of_atoms": 0.167, "formation_energy_eV_per_atom": -2.313, "structure_is_from": "the Materials Project"}, {"formula": "CuO", "space_group": "C2/c", "share_of_atoms": 0.083, "formation_energy_eV_per_atom": -0.771, "structure_is_from": "the Materials Project"}, {"formula": "Cu", "share_of_atoms": 0.042}], "energy_above_that_mixture_meV_per_atom": 16}, "measured": ["Measured at an unlisted temperature: a = 5.021 Å, b = 5.808 Å, c = 10.882 Å and β = 113.01° (Müller-Buschbaum and Krüger, Zeitschrift für anorganische und allgemeine Chemie, 1992; COD 2002527). The relaxed volume is 1.0% smaller. In the measured cell, the relaxed fractional coordinates put every atom within 0.09 Å of its measured place.", "Measured: volume 12.17 Å³/atom (diffraction)."], "structure": {"cell": {"a": 4.988, "b": 5.839, "c": 10.834, "beta": 113.55}, "sites": [["Ho", "2e", 0, 0.1925, 0.25], ["Cu", "2f", 0.5, 0.785, 0.25], ["W", "4g", 0.235, 0.3214, 0.9836], ["O", "4g", 0.1482, 0.4175, 0.615], ["O", "4g", 0.2115, 0.1286, 0.1075], ["O", "4g", 0.2716, 0.1312, 0.861], ["O", "4g", 0.3512, 0.3861, 0.4068]], "relaxed_in": "r²SCAN", "before_relaxation": {"source": "a measured one from the Crystallography Open Database", "space_group": "P2/c", "cell": {"a": 5.021, "b": 5.808, "c": 10.882, "beta": 113.01}, "sites": [["Ho", "2e", 0, 0.2028, 0.25], ["Cu", "2f", 0.5, 0.7704, 0.25], ["W", "4g", 0.2365, 0.3199, 0.9843], ["O", "4g", 0.1398, 0.4228, 0.6144], ["O", "4g", 0.2122, 0.126, 0.1069], ["O", "4g", 0.2667, 0.1235, 0.8639], ["O", "4g", 0.3547, 0.3918, 0.4086]]}}, "notes_on_the_results": {"notes": ["DFT reaches this structure both by itself and after a learned potential has taken the relaxation's first steps. No distortion of lower symmetry was looked for, except any that an order of spins or orbitals brings, so the crystal may be unstable against one.", "Through its 6 O, Ho shares edges with 2 Cu, and corners with 8 W. Through its 6 O, Cu shares edges with 2 Ho, and corners with 8 W. Through its 6 O, W shares edges with 2 W, and corners with 4 Ho and 4 Cu.", "The formation energy is relative to hcp Ho (taken without spin, though weak 5d moments would lower that metal by about 20 meV per atom in r²SCAN with 4f frozen), fcc Cu, bcc W and O₂ molecules.", "No lower state came from starting with parallel or opposed spins.", "The band gap is indirect, from the zone-boundary point k = (0.5, 0.5, 0) to the zone-boundary point k = (0, 0.5, 0). The least direct gap lies at a point near k = (0.25, 0.5, 0.14). Here k is in the reciprocal axes of the conventional cell.", "In VASP's r²SCAN, the gap with spin–orbit coupling is 1.08 eV, against 1.11 eV without it."]}, "run_times": {"relaxation_and_ground_state": ["The learned potential PET-OMat, first guess at the structure, which DFT may not use (24 atoms): 8 s on 4 vCPUs (Intel Xeon).", "Our DFT code, r²SCAN single point, 4 runs (24 atoms): from 11 s (24 k-points, light settings) to 29 s (36 k-points, spin-polarised) on 4 vCPUs (AMD EPYC), summing to 94 s.", "Our DFT code, r²SCAN single point (24 atoms, 140 k-points): 13 s on 16 vCPUs (AMD EPYC).", "Our DFT code, r²SCAN relaxation, 2 runs (24 atoms): 12 s (24 k-points, 6 steps) and 18 s (36 k-points, 7 steps) on 16 vCPUs (AMD EPYC).", "Our DFT code, r²SCAN single point with band energies, 3 runs (24 atoms, 36 k-points): from 8 s (bands at 41 k-points) to 15 s (bands at 95 k-points) on 16 vCPUs (AMD EPYC), summing to 36 s."]}}